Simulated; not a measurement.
{"series": "Al(hfac)(CH3)2* → Al(CH3)2* + hfac* (hfac is hexafluoroacetylacetonate, C5HO2F6), on the clean faces of conductors", "what_changes": "the face", "about": "These values are gathered from the members' own records, and the series may have further members that aren't given here. A pair of members is compared in the methods that have both. The methods disagree on it if two put it in opposite orders, each by more than any stated margin, and it's otherwise too close to tell if one is within that margin. Signs are counted likewise. A percentage is null where the mean size is within the margin. Agreement between methods doesn't show that they're right.", "quantities": [{"quantity": "the reaction's energy, in eV", "methods_and_checks": ["Plane-wave PAW DFT. rev-vdW-DF2 made the structures and vibrations, from starts that learned potentials proposed, and r²SCAN+rVV10, optB88-vdW and RPBE are single points on those structures. optB88-vdW is close kin to rev-vdW-DF2, so their agreement shows little, and RPBE has no dispersion, so it binds large fragments too weakly. A star marks what is adsorbed. Each fragment is alone in its cell on a clean face, where a film that grows is crowded and rough. Energies are electronic, with no zero-point energy unless they say so. Against 9 binding energies of H, O and small molecules on Ru, Rh and Ir, derived from measurements, the mean absolute error was 0.33 eV (29% of the mean size) in rev-vdW-DF2, 0.49 (43%) in r²SCAN+rVV10, 0.33 (29%) in optB88-vdW and 0.29 (25%) in RPBE. In rev-vdW-DF2, all of them were too strong. RPBE's error is mostly that of NH₃ and two alkanes, which it binds too weakly or not at all. In rev-vdW-DF2, 7 differences between them of over 0.2 eV (0.61 on average) were 25% off, and 100% had the right sign. So rev-vdW-DF2 missed our pass mark (0.2 eV and 25%, with differences under 50% off and 85% right in sign). Trends between faces are barely tested. No measured case had a halogen, a precursor or a large ligand, or was on Mo or a compound. In all 26 whole reactions that were checked against tabulated enthalpies (of metal halides, carbonyls and RuO₄), all four methods put the way from the gaseous precursor to the film too far uphill, by a mean 1.6 to 1.9 eV a molecule (47% to 57% of the mean size). Their spread doesn't show this error, and how it's shared among the steps is unknown."], "members": [{"member": "Cu(111)", "rev-vdW-DF2": 1.27, "r²SCAN+rVV10": 0.99, "optB88-vdW": 1.37, "RPBE": 1.78}, {"member": "Rh(100)", "rev-vdW-DF2": 0.68, "r²SCAN+rVV10": 0.74, "optB88-vdW": 0.7, "RPBE": 0.34}, {"member": "Rh(111)", "note": "Al(hfac)(CH3)2* is 0.35 eV higher in rev-vdW-DF2 in the lowest pose found with no bond past the usual limit.", "rev-vdW-DF2": 0.95, "r²SCAN+rVV10": 1.03, "optB88-vdW": 0.96, "RPBE": 0.64}, {"member": "Rh(211)", "rev-vdW-DF2": 0.2, "r²SCAN+rVV10": 0.14, "optB88-vdW": 0.29, "RPBE": 0.42}, {"member": "Ru(0001)", "rev-vdW-DF2": 0.74, "r²SCAN+rVV10": 0.86, "optB88-vdW": 0.9, "RPBE": 0.53}, {"member": "η₂-CuAl(001)", "rev-vdW-DF2": 0.79, "r²SCAN+rVV10": 0.96, "optB88-vdW": 0.83, "RPBE": 0.49}, {"member": "θ-CuAl₂(001)", "note": "hfac* moves an atom of the slab by 0.89 Å, so it doesn't simply lie on the face as that was cut.", "rev-vdW-DF2": 0.35, "r²SCAN+rVV10": 0.34, "optB88-vdW": 0.39, "RPBE": 0.34}, {"member": "θ-CuAl₂(101)", "note": "hfac* moves an atom of the slab by 0.81 Å, so it doesn't simply lie on the face as that was cut.", "rev-vdW-DF2": 0.69, "r²SCAN+rVV10": 0.68, "optB88-vdW": 0.73, "RPBE": 0.72}], "agreement": {"margin": 0.05, "all methods but RPBE": {"on_each_member's_sign": {"agree": 8, "disagree": 0}, "on_each_pair's_order": {"agree": 23, "disagree": 1, "too_close_to_tell": 4}}, "all methods": {"on_each_member's_sign": {"agree": 8, "disagree": 0}, "on_each_pair's_order": {"agree": 18, "disagree": 7, "too_close_to_tell": 3}}, "r²SCAN+rVV10 against rev-vdW-DF2": {"on_each_member's_sign": {"agree": 8, "disagree": 0}, "on_each_pair's_order": {"agree": 23, "disagree": 0, "too_close_to_tell": 5}, "mean_difference": 0.00875, "mean_absolute_difference_as_percent_of_the_mean_size": 13.9, "mean_absolute_difference_in_changes_between_members_as_percent_of_their_mean_size": 40.4}, "optB88-vdW against rev-vdW-DF2": {"on_each_member's_sign": {"agree": 8, "disagree": 0}, "on_each_pair's_order": {"agree": 25, "disagree": 0, "too_close_to_tell": 3}, "mean_difference": 0.0625, "mean_absolute_difference_as_percent_of_the_mean_size": 8.8, "mean_absolute_difference_in_changes_between_members_as_percent_of_their_mean_size": 14.7}, "RPBE against rev-vdW-DF2": {"on_each_member's_sign": {"agree": 8, "disagree": 0}, "on_each_pair's_order": {"agree": 20, "disagree": 4, "too_close_to_tell": 4}, "mean_difference": -0.0512, "mean_absolute_difference_as_percent_of_the_mean_size": 34.0, "mean_absolute_difference_in_changes_between_members_as_percent_of_their_mean_size": 90.1}}}, {"quantity": "the barrier, as the rise from the reactants to the highest of them, the top and the products, in eV", "methods_and_checks": ["Plane-wave PAW DFT. rev-vdW-DF2 made the structures and vibrations, from starts that learned potentials proposed, and r²SCAN+rVV10, optB88-vdW and RPBE are single points on those structures. optB88-vdW is close kin to rev-vdW-DF2, so their agreement shows little, and RPBE has no dispersion, so it binds large fragments too weakly. A star marks what is adsorbed. Each fragment is alone in its cell on a clean face, where a film that grows is crowded and rough. Energies are electronic, with no zero-point energy unless they say so. Against 15 barriers of small molecules on Ru, Rh, Ir and NiAl, derived from measurements (three are those of functionals that match molecular beams, one of them RPBE), the mean absolute error was 0.41 eV (46% of the mean size) in rev-vdW-DF2, 0.50 (55%) in r²SCAN+rVV10, 0.35 (39%) in optB88-vdW and 0.16 (18%) in RPBE. On average rev-vdW-DF2 put the 7 from the gas 0.56 eV (77%) too low, the 5 splittings on the surface 0.29 eV (31%) too low and the 3 recombinations 0.28 eV (22%) too high. In rev-vdW-DF2, 29 differences between them of over 0.2 eV (0.87 on average) were 58% off, and 86% had the right sign. So rev-vdW-DF2 missed our pass mark (0.2 eV and 25%, with differences under 50% off and 85% right in sign). RPBE met it. Trends between faces are barely tested. No measured case had a halogen, a precursor or a large ligand, or was on Mo or a silicide. In all 26 whole reactions that were checked against tabulated enthalpies (of metal halides, carbonyls and RuO₄), all four methods put the way from the gaseous precursor to the film too far uphill, by a mean 1.6 to 1.9 eV a molecule (47% to 57% of the mean size). Their spread doesn't show this error, and how it's shared among the steps is unknown."], "members": [{"member": "Cu(111)", "note": "On the lowest proposed path DFT couldn't converge this step's saddle, so the barrier is only an estimate, which may be too high or too low.", "r²SCAN+rVV10": 0.99, "optB88-vdW": 1.7, "RPBE": 3.02}, {"member": "Rh(111)", "note": "Al(hfac)(CH3)2* is 0.35 eV higher in rev-vdW-DF2 in the lowest pose found with no bond past the usual limit.", "rev-vdW-DF2": 1.05, "r²SCAN+rVV10": 1.17, "optB88-vdW": 1.04, "RPBE": 0.86}, {"member": "Ru(0001)", "note": "On the lowest proposed path DFT couldn't converge this step's saddle, so the barrier is only an estimate, which may be too high or too low. Further bonds part past its top.", "rev-vdW-DF2": 0.83, "r²SCAN+rVV10": 0.98, "optB88-vdW": 0.95, "RPBE": 0.85}, {"member": "η₂-CuAl(001)", "note": "On the lowest proposed path DFT couldn't converge this step's saddle, so the barrier is only an estimate, which may be too high or too low. ", "rev-vdW-DF2": 1.07, "r²SCAN+rVV10": 1.12, "optB88-vdW": 1.12, "RPBE": 1.15}, {"member": "θ-CuAl₂(001)", "note": "hfac* moves an atom of the slab by 0.89 Å, so it doesn't simply lie on the face as that was cut.", "rev-vdW-DF2": 0.74, "r²SCAN+rVV10": 0.64, "optB88-vdW": 0.82, "RPBE": 0.8}, {"member": "θ-CuAl₂(101)", "note": "On the lowest proposed path DFT found no saddle, and its products relaxed straight back to the reactants. The path may rise further, so the barrier is a lower bound for it. hfac* moves an atom of the slab by 0.81 Å, so it doesn't simply lie on the face as that was cut.", "rev-vdW-DF2": 0.82, "r²SCAN+rVV10": 0.87, "optB88-vdW": 0.85, "RPBE": 0.72}]}]}